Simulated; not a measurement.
{"formula": "CuBS2", "space_group": "P2_1", "property": "band gap", "method": {"name": "HSE06, without phonons or spin–orbit coupling, but for the values that name the coupling", "program": "dft", "known_error": "In our tests on 80 compounds of Cu or Ag, HSE06 missed the measured gap by 0.35 eV on average, and was usually too narrow."}, "notes": ["HSE06's band edges were sought on its k-mesh, at points where the ground state's bands lie at or near their edges, and where its own levels pointed to a narrower gap. So a place that symmetry doesn't fix is usually taken from those bands, and is only rough.", "Coordinates of k are in the reciprocal axes of the conventional cell."], "caution": "The crystal's structure or ground state is in some doubt; see the notes after the results.", "structure": {"cell": {"a": 3.927, "b": 4.74, "c": 6.786, "beta": 91.99}, "sites": [["Cu", "2a", 0.2232, 0, 0.1465], ["B", "2a", 0.0788, 0.1446, 0.63], ["S", "2a", 0.1968, 0.3287, 0.3977], ["S", "2a", 0.2686, 0.2554, 0.8613]], "relaxed_in": "r²SCAN", "starting_structure": "a calculated one from the Alexandria database"}, "values": {"band_gap_eV": 1.98, "gap_type": "indirect, but nearly direct", "valence_top_at": "near k = (0.05, 0.32, 0.12)", "conduction_bottom_at": "near k = (0.01, 0.28, 0.09)", "least_direct_gap_eV": 2.0, "least_direct_gap_at": "near k = (0.01, 0.28, 0.09)", "band_gap_with_spin_orbit_eV": 1.96}, "measured": ["Measured on CuBS2 (I-42d): band gap 3.61 eV (powder, UV-Vis diffuse reflectance).", "Measured on CuBS2 (I-42d): optical gap 3.61 eV (at an unstated temperature, by diffuse reflectance, on a powder)."], "ground_state": {"method": "r²SCAN", "program": "dft", "energy_above_hull_meV_per_atom": 68, "band_gap_eV": 1.2, "magnetic_order": "none"}, "notes_on_the_results": {"notes": ["At their nearest, the two edges' k-points lie 0.08 Å⁻¹ apart.", "The gap with spin–orbit coupling is HSE06's, less the 0.02 eV that the coupling takes from the gap in r²SCAN on this structure.", "The remaining notes are on the crystal's structure and ground state.", "The crystal lies 68 meV per atom above another structure of this formula, one from the Materials Project in space group I-42d."]}, "run_times": {"this_property": ["HSE06 single point with band energies (8 atoms, 120 k-points, bands at 5 k-points): 18 s on 16 vCPUs (AMD EPYC).", "r²SCAN+SOC single point with band energies (8 atoms, 72 k-points, with a search for the band edges over many further k-points): 15 s on 16 vCPUs (AMD EPYC).", "Together these used 8.8 vCPU-minutes.", "Of these, the runs added for a study of the band edges with spin–orbit coupling (methods run: r²SCAN+SOC) used 4.0 vCPU-minutes.", "A calculation may also rest on runs that weren't added for it."]}}